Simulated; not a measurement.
{"formula": "MgCdSe2", "space_group": "Pmn2_1", "property": "effective masses", "method": {"name": "r²SCAN+rVV10 without spin–orbit coupling or phonons, as the bare bands' conductivity masses, averaged over each edge's carriers at 300 K", "program": "The DFT code and BoltzTraP2 26.3.1", "known_error": "In our tests against HSE06 with spin–orbit coupling, r²SCAN's mean masses were 8% off for the electrons of 12 semiconductors and 13% off for the holes of nine, which were mostly too light."}, "notes": ["A carrier's mass is the harmonic mean over directions.", "The distance to the next band is the least at one k-point, among the states within 0.1 eV of the edge.", "Values are capped at 50 mₑ. A heavier mass is only rough, and the interpolation's noise can make it far too light.", "Coordinates of k are in the reciprocal axes of the conventional cell.", "The remaining notes are on the crystal's structure and ground state.", "The gap in r²SCAN+rVV10 is typically 20 to 30% too narrow, by our tests."], "caution": "Some of these results are doubtful; see the notes after them.", "structure": {"cell": {"a": 3.899, "b": 8.083, "c": 6.37}, "sites": [["Mg", "2a", 0, 0.098, 0], ["Cd", "2a", 0, 0.3815, 0.3955], ["Se", "2a", 0, 0.1021, 0.5982], ["Se", "2a", 0, 0.6583, 0.6]], "relaxed_in": "r²SCAN+rVV10", "starting_structure": "a calculated one from the Alexandria database"}, "values": {"electron_mass_mₑ": 0.16, "electron_masses_by_direction_mₑ": {"along b": 0.13, "along a": 0.17, "along c": 0.18}, "electron_density_of_states_mass_mₑ": 0.15, "effective_density_of_conduction_states_at_300_K_per_cm3": 1.5e+18, "conduction_bottom_at": "Γ", "distance_to_the_next_conduction_band_eV": 1.3, "hole_mass_mₑ": 0.72, "hole_masses_by_direction_mₑ": {"along a": 0.28, "along c": 1.9, "along b": "over 50"}, "hole_density_of_states_mass_mₑ": 2.0, "effective_density_of_valence_states_at_300_K_per_cm3": 7e+19, "valence_top_at": "zone-boundary point k = (0, 0.5, 0)", "distance_to_the_next_valence_band_eV": 0.11}, "ground_state": {"method": "r²SCAN+rVV10", "program": "dft", "energy_above_hull_meV_per_atom": 80, "magnetic_order": "none"}, "notes_on_the_results": {"notes": ["Holes, whose edge lies at the zone-boundary point k = (0, 0.5, 0): 0.28 mₑ along a, 1.88 along c and 73 along b, with a harmonic mean of 0.72. Their density-of-states mass, with all bands and valleys, is 1.98 mₑ. At the edge's own wavevector, the next band lies 0.13 eV lower. Among the states within 0.1 eV of the edge, that vertical distance falls to about 0.11 eV.", "With spin–orbit coupling the valence top is at Γ, so the holes' masses may differ from these.", "The remaining notes are on the crystal's structure and ground state.", "The crystal's relaxation began in space group P2_1 with 8 atoms in the primitive cell, and ended within 0.03 Å of the higher symmetry of space group Pmn2_1.", "Another structure of this formula, one built by analogy in space group P-4m2, lies 66 meV per atom below the crystal."]}, "run_times": {"this_property": ["r²SCAN+rVV10 single point with band energies, 5 runs (8 atoms, 54 k-points): from 10 s (bands at 84 k-points) to 15 s (bands at 320 k-points) on 16 vCPUs, summing to 62 s.", "BoltzTraP2, band interpolation and Boltzmann transport (8 atoms, 6 bands, 598 irreducible k-points): 6 s on 4 vCPUs (AMD EPYC).", "Together these used 17 vCPU-minutes."]}}